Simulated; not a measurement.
{"formula": "Rb3SbS3", "space_group": "P2_13", "property": "piezoelectric response", "method": {"name": "r²SCAN+rVV10, from the Berry phases and stresses of strained cells, the Born charges and the vibrations at Γ, at 0 K, with the response to a field in r²SCAN", "program": "dft", "known_error": "In our tests of r²SCAN on three crystals like wurtzite, d₃₃ was 2 to 20% from the measured one, and a soft crystal's coefficients, or those whose electrons' and atoms' parts largely cancel, can be much further off."}, "notes": ["The coefficients are the independent ones of one domain, in Voigt's notation, with x along a and y in the plane of a and b. e is for a held strain, and d for a free crystal. Both change sign in the inverted crystal.", "The values leave out spin–orbit coupling.", "The remaining notes are on the crystal's structure and ground state.", "The gap in r²SCAN+rVV10 is typically 20 to 30% too narrow, by our tests."], "caution": "Some of these results are doubtful; see the notes after them.", "values": {"largest_longitudinal_e_C_per_m2": 0.04, "largest_longitudinal_d_pC_per_N": 2.6, "largest_shear_d_pC_per_N": 4.6, "size_of_hydrostatic_d_pC_per_N": 0.0, "largest_longitudinal_g_mV_m_per_N": 39.5, "largest_thickness_coupling_k2_percent": 0.1, "largest_shear_thickness_coupling_k2_percent": 0.3, "largest_clamped_film_e31f_C_per_m2": 0.04, "largest_harvesting_figure_GPa": 0.03, "e_C_per_m2": {"e14": 0.04}, "d_pC_per_N": {"d14": 4.6}, "elastic_constants_GPa": {"C11": 29.4, "C12": 11.2, "C44": 8.2}}, "structure": {"cell": {"a": 9.769}, "sites": [["Rb", "4a", 0.0601, 0.0601, 0.0601], ["Rb", "4a", 0.5656, 0.5656, 0.5656], ["Rb", "4a", 0.8216, 0.8216, 0.8216], ["Sb", "4a", 0.2789, 0.2789, 0.2789], ["S", "12b", 0.0406, 0.2553, 0.3483]], "relaxed_in": "r²SCAN+rVV10", "starting_structure": "a calculated one from the Materials Project"}, "ground_state": {"method": "r²SCAN+rVV10", "program": "dft", "energy_above_hull_meV_per_atom": 0, "magnetic_order": "none"}, "notes_on_the_results": {"notes": ["The longitudinal e is largest in size along [111], at +0.04 C/m². Of that, −0.01 comes from the electrons with the atoms held, and +0.05 from the atoms' shifts, to which the vibration at 304 cm⁻¹ (77% S and 23% Sb, by kinetic energy) gives +0.05.", "A plate's most nearly longitudinal thickness vibration has a coupling k² of up to 0.1%, with the plate's normal along [111]. Along it, the static permittivity with the cell held is 7.5, and the stiffness against stretching is 28 GPa. A shear thickness vibration's k² is up to 0.3%, with the normal along (x, y, z) = (0.71, 0.00, 0.71). Its motion is along (x, y, z) = (0.00, 1.00, 0.00), with an e of 0.04 C/m² in size and a stiffness at zero field of 8.2 GPa. The static permittivity along that normal is 7.5.", "In a film that its substrate holds in the plane, the transverse coefficient e₃₁,f, which is the charge on its faces for a stretch in the plane, is up to 0.04 C/m² in size, with the film's normal along (x, y, z) = (0.43, 0.43, 0.79). The harvesting figure e₃₁,f²/ε is under 0.1 GPa.", "In size, the largest longitudinal d is 2.6 pC/N, along [111]. The largest voltage coefficient g of a plate with electrodes on its faces, which is d over the free crystal's permittivity, both along its normal, is 39.5 mV m/N, along [111]. The largest shear coefficient of any cut is 4.6 pC/N in size, with the field along [001], and the shear in the plane normal to the field. The crystal isn't polar, so an equal pressure on all sides gives no polarisation.", "No total e here reaches 0.1 C/m², and two programs' values can differ by 0.02 C/m², so e and the figures that follow from it are rough."]}, "run_times": {"this_property": ["r²SCAN+rVV10 finite-difference Γ-point phonons with their ground state (28 atoms, 3×3×3 k-mesh): 2.6 min on 16 vCPUs (AMD EPYC).", "r²SCAN DFPT permittivity and Born charges with their ground state (28 atoms, 3×3×3 k-mesh, further k-points of its own for the field's response): 28 s on 16 vCPUs (AMD EPYC).", "r²SCAN+rVV10 single point with Berry-phase polarisation (28 atoms, 3×3×3 k-mesh): 28 s on 4 vCPUs (AMD EPYC).", "r²SCAN+rVV10 single point with Berry-phase polarisation, 2 runs (28 atoms, 3×3×3 k-mesh): 20 to 25 s each on 16 vCPUs (AMD EPYC).", "Together these used 63 vCPU-minutes."]}}